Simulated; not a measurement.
{"subject": "A step of wet etching: the Si–O bond of Si(OSi(OH)₃)(OH)₂–OSi(OH)₃, attacked in water by HF₂⁻, with 3 further water molecules", "context": "The cluster is a free molecule that stands for one site of SiO₂, with no lattice to hold it. The etchant is met in buffered and dilute HF. Clusters and etchants are crossed systematically, so this needn't be a workable etch, and one step's rate isn't a film's etch rate.", "cluster_smiles": "O[Si](O)(O)O[Si:1](O)(O)[O:2][Si](O)(O)O", "etchant_smiles": "[F-:3].F", "numbered_atoms": "1 is the centre, 2 leaves it, and 3 or an atom like it attacks. Protons on N, O, S and halogens are free to move, so the names are of the starting forms.", "total_charge": -1, "method": {"search": "A learned potential (OrbMol-v2), with a correction for the solvent that we fitted to DFT, searched at random for the complexes, intermediates and saddles, with protons passing directly or by way of the other molecules. It kept only paths on which the named etchant breaks the named bond, though a water may bind the centre too, and which leave the cluster's other bonds whole. So an attack by another of the molecules, on another bond or on a capping group may be faster. Most of that search ran on a quicker network that we taught to copy the potential, which then refined the lowest. All structures are closed shells, so no path by way of radicals, or of the solid's own electrons and holes, was searched.", "structures_and_vibrations": "B3LYP-D4 in PySCF, in a C-PCM continuum of water with SMD's radii (but at least 2 Å for metals), then converged the lowest candidates, followed each saddle downhill to both its ends by relaxations in short steps, and gave the vibrations, by differences of its forces. Its basis is def2-SVP on H to F, and def2-TZVP on heavier atoms without the main groups' f functions, with diffuse functions on N, chalcogens and halogens. Every structure, vibration and energy here is from DFT or beyond. ", "energies": "Final energies are single points by PySCF, in the def2-TZVPD basis with density fitting, in SMD's continuum of water at 25 °C, with SMD18's radii for Br and I and at least 2 Å for each metal. Elements past Kr have def2's scalar-relativistic core potentials, and there is no other relativity, no spin–orbit coupling and no counterpoise correction. The second continuum is C-PCM, with 1.2 times the van der Waals radii (1.32 Å for H, and at least 2.4 Å for metals) and no surface tensions. The values in a vacuum are on the same structures. There most ions with two or more negative charges don't bind their last electrons, which only the basis holds in. CCSD(T) is a composite estimate of its basis limit in a vacuum, with ωB97M-V's solvation energy added: Hartree–Fock in quadruple zeta, MP2's correlation extrapolated from triple and quadruple zeta (both by PySCF), and Psi4's DLPNO-CCSD(T) less its local MP2 in triple zeta, with its normal cut-offs, but for a tight one on pairs and looser ones on triples. The bases are jun-cc-pV(n+d)Z for H, B to F and Al to Cl, cc-pwCVnZ for the d block, and aug-cc-pwCVnZ less its highest diffuse shell for the heavier p block, with core potentials from Cu on. The d block's outer cores and the heavier p block's d shells are correlated, and other cores are frozen. On 14 small reactions of ours, the local approximation was 0.014 eV (0.6% of their mean size) from canonical CCSD(T) on average, and at most 0.04 eV (3%), and bound every complex a little too weakly.", "charges_and_bond_orders": "Charges, Wiberg's bond orders (both in intrinsic atomic orbitals) and frontier levels are ωB97M-V's in SMD. Atoms are numbered by their lines in that point's own structure, and angles are in degrees.", "free_energies": "A free energy adds to each method's energy the zero-point and thermal terms of a rigid rotor and harmonic oscillator, with Grimme's free-rotor entropy for soft modes, at 1 mol/L. Each state is the lowest arrangement that was found for it, with no symmetry number or entropy of conformers, so values are for one bond. Changes of conformer and of hydrogen bonds, the moves of protons away from an intermediate's centre or within the reactants' and products' complexes, and a metal's uptake of water are all taken to be fast.", "barriers_and_rates": "The barrier is the largest rise in free energy along the path, from the separate reactants, their complex, or any intermediate that is reached before that rise's top. B3LYP-D4, with estimated thermal terms, judges which minima off the path are so reached. But where such a minimum seemed deep enough to raise the barrier, and its way in lay within about 30 kJ/mol of that top, ωB97M-V at 25 °C settles it for all methods. Every method's barrier is along the path that is lowest by ωB97M-V, which needn't be its own lowest. Rates are Eyring's, with no tunnelling or recrossing. The continuum is that of pure water at 25 °C at every temperature, which is a rough stand-in for a hot or concentrated bath, and its own entropy is counted in the energy. Bringing molecules together costs a gas's entropy here, so a barrier from the separate reactants probably grows too fast with temperature, by roughly 15 kJ/mol in 100 K, and these rates give no reliable activation energy."}, "known_errors": "These calculations missed their check against measurements, in every method. On 31 measured rates of molecules in water, ωB97M-V's barriers are 13 kJ/mol (17%) off on average, which is over a hundredfold in rate. It orders 49 of 53 clearly different pairs of molecules' rates rightly, but its differences are about as far off as the measured ones are large. Against 19 etch rates of Si, Ge and their compounds, each taken as one site's barrier, it's 27 kJ/mol (30%) off, and orders only 16 of 21 clear pairs rightly, so it doesn't predict selectivities. Its 22 activation energies are 30 kJ/mol (51%) too low on average. No molecule tested an oxidation, fluoride's attack on Si, or any bond of Si or Ge but Si–O, and nothing tested HfO₂, ZrO₂, a low-k film or any III–V compound but AlN. For Si–O bonds, ωB97M-V's barriers are 13 kJ/mol (19%) too high on average for four methylsiloxanes with H₃O⁺ and OH⁻, but 30 (30%) too low against six etch rates of silica. In our own tests, three new searches in place of the one, with an earlier and less thorough way of following them up, moved 102 barriers by 4 kJ/mol (6%) on average, 13 of them by over 10, and by at most 26. Converging and vibrating the structures again in a triple-zeta basis on every atom moved 21 smaller cases' barriers by 1.2 kJ/mol (1.4%) on average, and by at most 4. The forces leave out the grid's response. Adding it, on a finer grid, moved 34 structures' free energies by 0.3 kJ/mol on average (0.4% of a typical barrier), and by at most 3.", "separate_reactants": {"about": "The zero of every level is the cluster alone at 1 mol/L, and the etchant together with its waters at 1 mol/L, each in the continuum. The etchant's waters are arranged as in a further search, for forms with fewer hydrogen bonds, whose softer vibrations lower the free energy. ", "cluster": {"centre": "Si6", "centre's_charge": 1.98, "centre's_neighbours": [{"atoms": "Si6–O9", "group": "O(Si), which leaves", "length_ang": 1.627, "bond_order": 0.71, "charge": -1.02, "hydrogen_bonds_accepted": 0}, {"atoms": "Si6–O5", "group": "O(Si)", "length_ang": 1.629, "bond_order": 0.7, "charge": -1.02, "hydrogen_bonds_accepted": 0, "angle_from_the_leaving_atom": 108}, {"atoms": "Si6–O7", "group": "OH", "length_ang": 1.628, "bond_order": 0.77, "charge": -0.91, "hydrogen_bonds_accepted": 0, "angle_from_the_leaving_atom": 112}, {"atoms": "Si6–O8", "group": "OH", "length_ang": 1.626, "bond_order": 0.77, "charge": -0.91, "hydrogen_bonds_accepted": 0, "angle_from_the_leaving_atom": 106}], "highest_filled_eV": -11.515, "lowest_empty_eV": 0.442}, "etchant_with_its_waters": {"molecules": "HF₂⁻ + 3 H₂O", "highest_filled_eV": -11.33, "imaginary_modes_counted_as_real_per_cm": ["52i"]}}, "mechanism": "associative: the centre takes a new group, and the bond breaks afterwards", "lowest_path_found": [{"point": "the reactants' complex", "molecules": "Si₃H₈O₁₀ + HF₂⁻ + 3 H₂O", "free_energy_at_25_C_kJ_per_mol": {"ωB97M-V": -3.5, "PBE0-D3(BJ)": -12.0, "r²SCAN-D4": -18.0, "LC-ωPBE-D3(BJ)": 0.5, "ωB97M-V in C-PCM": -11.7}, "energy_without_thermal_terms_by_ωB97M-V_kJ_per_mol": -88.4, "centre": "Si6", "centre's_charge": 1.95, "centre's_neighbours": [{"atoms": "Si6–O9", "group": "O(Si), which leaves", "length_ang": 1.634, "bond_order": 0.69, "charge": -1.02, "hydrogen_bonds_accepted": 0}, {"atoms": "Si6–O5", "group": "O(Si)", "length_ang": 1.636, "bond_order": 0.69, "charge": -1.02, "hydrogen_bonds_accepted": 0, "angle_from_the_leaving_atom": 107}, {"atoms": "Si6–O7", "group": "OH", "length_ang": 1.626, "bond_order": 0.78, "charge": -0.93, "hydrogen_bonds_accepted": 0, "angle_from_the_leaving_atom": 111}, {"atoms": "Si6–O8", "group": "OH", "length_ang": 1.619, "bond_order": 0.79, "charge": -0.94, "hydrogen_bonds_accepted": 0, "angle_from_the_leaving_atom": 110}]}, {"point": "saddle 1", "what": "Between the two ends of its descents, Si6–F14 forms and H27 moves from F15 to O17.", "unstable_mode_per_cm": "168i", "that_mode_mostly_changes": ["Si6–F14"], "free_energy_at_25_C_kJ_per_mol": {"ωB97M-V": 39.1, "PBE0-D3(BJ)": 36.1, "r²SCAN-D4": 23.8, "LC-ωPBE-D3(BJ)": 46.4, "ωB97M-V in C-PCM": 32.7}, "energy_without_thermal_terms_by_ωB97M-V_kJ_per_mol": -57.2, "centre": "Si6", "centre's_charge": 1.91, "centre's_neighbours": [{"atoms": "Si6–O9", "group": "O(Si), which leaves", "length_ang": 1.649, "bond_order": 0.68, "charge": -1.02, "hydrogen_bonds_accepted": 0}, {"atoms": "Si6–O5", "group": "O(Si)", "length_ang": 1.639, "bond_order": 0.69, "charge": -1.02, "hydrogen_bonds_accepted": 0, "angle_from_the_leaving_atom": 117}, {"atoms": "Si6–O7", "group": "OH", "length_ang": 1.654, "bond_order": 0.75, "charge": -0.91, "hydrogen_bonds_accepted": 0, "angle_from_the_leaving_atom": 118}, {"atoms": "Si6–O8", "group": "OH", "length_ang": 1.71, "bond_order": 0.61, "charge": -0.89, "hydrogen_bonds_accepted": 1, "angle_from_the_leaving_atom": 98}, {"atoms": "Si6–F14", "group": "F", "length_ang": 2.068, "bond_order": 0.28, "charge": -0.65, "hydrogen_bonds_accepted": 2, "angle_from_the_leaving_atom": 86}], "other_changing_bonds": [{"atoms": "F15–H27", "length_ang": 1.079, "bond_order": 0.47}, {"atoms": "O17–H27", "length_ang": 1.294, "bond_order": 0.35}]}, {"point": "intermediate 1", "what": "an adduct", "molecules": "Si₃H₈O₁₀F⁻ + HF + 3 H₂O", "free_energy_at_25_C_kJ_per_mol": {"ωB97M-V": 23.8, "PBE0-D3(BJ)": 26.2, "r²SCAN-D4": 13.0, "LC-ωPBE-D3(BJ)": 34.3, "ωB97M-V in C-PCM": 17.9}, "energy_without_thermal_terms_by_ωB97M-V_kJ_per_mol": -76.5, "centre": "Si6", "centre's_charge": 1.92, "centre's_neighbours": [{"atoms": "Si6–O9", "group": "O(Si), which leaves", "length_ang": 1.651, "bond_order": 0.67, "charge": -1.02, "hydrogen_bonds_accepted": 0}, {"atoms": "Si6–O5", "group": "O(Si)", "length_ang": 1.65, "bond_order": 0.67, "charge": -1.02, "hydrogen_bonds_accepted": 0, "angle_from_the_leaving_atom": 117}, {"atoms": "Si6–O7", "group": "OH", "length_ang": 1.662, "bond_order": 0.74, "charge": -0.91, "hydrogen_bonds_accepted": 0, "angle_from_the_leaving_atom": 120}, {"atoms": "Si6–O8", "group": "OH", "length_ang": 1.82, "bond_order": 0.47, "charge": -0.8, "hydrogen_bonds_accepted": 2, "angle_from_the_leaving_atom": 92}, {"atoms": "Si6–F14", "group": "F", "length_ang": 1.779, "bond_order": 0.44, "charge": -0.6, "hydrogen_bonds_accepted": 2, "angle_from_the_leaving_atom": 91}]}, {"point": "saddle 2", "what": "Between the two ends of its descents, H27 moves from F15 to O9.", "unstable_mode_per_cm": "165i", "that_mode_mostly_changes": ["F15–H27", "O9–H27"], "free_energy_at_25_C_kJ_per_mol": {"ωB97M-V": 26.7, "PBE0-D3(BJ)": 27.9, "r²SCAN-D4": 13.9, "LC-ωPBE-D3(BJ)": 34.6, "ωB97M-V in C-PCM": 19.8}, "energy_without_thermal_terms_by_ωB97M-V_kJ_per_mol": -58.2, "note": "By ωB97M-V, with the thermal terms, it lies under a neighbouring minimum, and so is no barrier from that side.", "centre": "Si6", "centre's_charge": 1.93, "centre's_neighbours": [{"atoms": "Si6–O9", "group": "OH(Si), which leaves", "length_ang": 1.871, "bond_order": 0.41, "charge": -0.92, "hydrogen_bonds_accepted": 0}, {"atoms": "Si6–O5", "group": "O(Si)", "length_ang": 1.65, "bond_order": 0.68, "charge": -1.02, "hydrogen_bonds_accepted": 0, "angle_from_the_leaving_atom": 91}, {"atoms": "Si6–O7", "group": "OH", "length_ang": 1.677, "bond_order": 0.69, "charge": -0.88, "hydrogen_bonds_accepted": 1, "angle_from_the_leaving_atom": 86}, {"atoms": "Si6–O8", "group": "OH", "length_ang": 1.67, "bond_order": 0.7, "charge": -0.89, "hydrogen_bonds_accepted": 1, "angle_from_the_leaving_atom": 87}, {"atoms": "Si6–F14", "group": "F", "length_ang": 1.706, "bond_order": 0.51, "charge": -0.65, "hydrogen_bonds_accepted": 0, "angle_from_the_leaving_atom": 177}], "other_changing_bonds": [{"atoms": "O9–H27", "length_ang": 1.191, "bond_order": 0.43}, {"atoms": "F15–H27", "length_ang": 1.159, "bond_order": 0.39}]}, {"point": "intermediate 2", "what": "an adduct", "molecules": "Si₃H₉O₁₀F + F⁻ + 3 H₂O", "free_energy_at_25_C_kJ_per_mol": {"ωB97M-V": 30.5, "PBE0-D3(BJ)": 31.4, "r²SCAN-D4": 17.7, "LC-ωPBE-D3(BJ)": 38.1, "ωB97M-V in C-PCM": 23.4}, "energy_without_thermal_terms_by_ωB97M-V_kJ_per_mol": -59.3, "centre": "Si6", "centre's_charge": 1.94, "centre's_neighbours": [{"atoms": "Si6–O9", "group": "OH(Si), which leaves", "length_ang": 1.919, "bond_order": 0.37, "charge": -0.89, "hydrogen_bonds_accepted": 0}, {"atoms": "Si6–O5", "group": "O(Si)", "length_ang": 1.643, "bond_order": 0.69, "charge": -1.02, "hydrogen_bonds_accepted": 0, "angle_from_the_leaving_atom": 90}, {"atoms": "Si6–O7", "group": "OH", "length_ang": 1.672, "bond_order": 0.69, "charge": -0.88, "hydrogen_bonds_accepted": 1, "angle_from_the_leaving_atom": 85}, {"atoms": "Si6–O8", "group": "OH", "length_ang": 1.665, "bond_order": 0.7, "charge": -0.89, "hydrogen_bonds_accepted": 1, "angle_from_the_leaving_atom": 85}, {"atoms": "Si6–F14", "group": "F", "length_ang": 1.694, "bond_order": 0.52, "charge": -0.64, "hydrogen_bonds_accepted": 0, "angle_from_the_leaving_atom": 177}]}, {"point": "saddle 3", "what": "Between the two ends of its descents, Si6–O9 breaks.", "unstable_mode_per_cm": "140i", "that_mode_mostly_changes": ["Si6–O9"], "free_energy_at_25_C_kJ_per_mol": {"ωB97M-V": 35.2, "PBE0-D3(BJ)": 37.1, "r²SCAN-D4": 24.0, "LC-ωPBE-D3(BJ)": 46.0, "ωB97M-V in C-PCM": 29.2}, "energy_without_thermal_terms_by_ωB97M-V_kJ_per_mol": -56.2, "centre": "Si6", "centre's_charge": 1.96, "centre's_neighbours": [{"atoms": "Si6–O9", "group": "OH(Si), which leaves", "length_ang": 2.28, "bond_order": 0.19, "charge": -0.88, "hydrogen_bonds_accepted": 0}, {"atoms": "Si6–O5", "group": "O(Si)", "length_ang": 1.615, "bond_order": 0.72, "charge": -1.02, "hydrogen_bonds_accepted": 0, "angle_from_the_leaving_atom": 84}, {"atoms": "Si6–O7", "group": "OH", "length_ang": 1.639, "bond_order": 0.75, "charge": -0.91, "hydrogen_bonds_accepted": 0, "angle_from_the_leaving_atom": 80}, {"atoms": "Si6–O8", "group": "OH", "length_ang": 1.642, "bond_order": 0.74, "charge": -0.89, "hydrogen_bonds_accepted": 1, "angle_from_the_leaving_atom": 80}, {"atoms": "Si6–F14", "group": "F", "length_ang": 1.664, "bond_order": 0.55, "charge": -0.6, "hydrogen_bonds_accepted": 1, "angle_from_the_leaving_atom": 178}]}, {"point": "the products' complex", "molecules": "Si₂H₅O₆F + SiH₄O₄ + F⁻ + 3 H₂O", "free_energy_at_25_C_kJ_per_mol": {"ωB97M-V": 2.0, "PBE0-D3(BJ)": -9.1, "r²SCAN-D4": -17.8, "LC-ωPBE-D3(BJ)": 10.1, "ωB97M-V in C-PCM": -5.7}, "energy_without_thermal_terms_by_ωB97M-V_kJ_per_mol": -93.5, "centre": "Si6", "centre's_charge": 2.01, "centre's_neighbours": [{"atoms": "Si6–O9", "group": "OH(Si), which leaves", "length_ang": 6.183, "bond_order": 0, "charge": -0.92, "hydrogen_bonds_accepted": 0}, {"atoms": "Si6–O5", "group": "O(Si)", "length_ang": 1.612, "bond_order": 0.72, "charge": -1.03, "hydrogen_bonds_accepted": 0}, {"atoms": "Si6–O7", "group": "OH", "length_ang": 1.618, "bond_order": 0.78, "charge": -0.93, "hydrogen_bonds_accepted": 1}, {"atoms": "Si6–O8", "group": "OH", "length_ang": 1.617, "bond_order": 0.8, "charge": -0.94, "hydrogen_bonds_accepted": 0}, {"atoms": "Si6–F14", "group": "F", "length_ang": 1.609, "bond_order": 0.62, "charge": -0.59, "hydrogen_bonds_accepted": 0}]}], "barrier": {"at_25_C_kJ_per_mol": {"ωB97M-V": 42.6, "PBE0-D3(BJ)": 49.1, "r²SCAN-D4": 42.0, "LC-ωPBE-D3(BJ)": 46.4, "ωB97M-V in C-PCM": 44.4}, "range_over_the_methods_kJ_per_mol": 7.1, "that_range_as_percent_of_ωB97M-V's_barrier": 17, "by_ωB97M-V_it_runs": "from the reactants' complex to saddle 1", "its_parts_by_ωB97M-V_kJ_per_mol": {"energy_in_a_vacuum": -18.5, "the_continuum": 49.8, "zero_point_energy": 3.9, "thermal_enthalpy": -5.4, "minus_T_times_entropy": 12.7}, "the_same_rise_by_the_structures'_B3LYP-D4_kJ_per_mol": 56.5}, "rates": [{"celsius": 25, "barrier_by_ωB97M-V_kJ_per_mol": 42.6, "log10_of_the_rate_per_second_with_1_mol_per_L_of_etchant": {"ωB97M-V": 5.3, "PBE0-D3(BJ)": 4.2, "r²SCAN-D4": 5.4, "LC-ωPBE-D3(BJ)": 4.7, "ωB97M-V in C-PCM": 5.0}, "log10_of_the_dilute_rate_constant_from_the_separate_reactants_by_ωB97M-V_L_per_mol_s": 5.9}, {"celsius": 80, "barrier_by_ωB97M-V_kJ_per_mol": 54.4, "log10_of_the_rate_per_second_with_1_mol_per_L_of_etchant": {"ωB97M-V": 4.8, "PBE0-D3(BJ)": 5.3, "r²SCAN-D4": 6.4, "LC-ωPBE-D3(BJ)": 3.7, "ωB97M-V in C-PCM": 5.8}}], "another_path": {"mechanism": "associative: the centre takes a new group, and the bond breaks afterwards", "points": ["the reactants' complex", "saddle 1", "intermediate 1", {"point": "saddle 4", "what": "Between the two ends of its descents, Si6–O9 breaks and H27 moves from F15 to O9.", "unstable_mode_per_cm": "41i", "that_mode_mostly_changes": ["Si6–O9", "F15–H27"], "free_energy_at_25_C_kJ_per_mol": {"ωB97M-V": 38.8, "PBE0-D3(BJ)": 37.9, "r²SCAN-D4": 25.1, "LC-ωPBE-D3(BJ)": 45.9, "ωB97M-V in C-PCM": 33.0}, "energy_without_thermal_terms_by_ωB97M-V_kJ_per_mol": -55.8, "centre": "Si6", "centre's_charge": 1.94, "centre's_neighbours": [{"atoms": "Si6–O9", "group": "OH(Si), which leaves", "length_ang": 2.051, "bond_order": 0.3, "charge": -0.89, "hydrogen_bonds_accepted": 0}, {"atoms": "Si6–O5", "group": "O(Si)", "length_ang": 1.629, "bond_order": 0.69, "charge": -1.03, "hydrogen_bonds_accepted": 0, "angle_from_the_leaving_atom": 88}, {"atoms": "Si6–O7", "group": "OH", "length_ang": 1.665, "bond_order": 0.7, "charge": -0.89, "hydrogen_bonds_accepted": 1, "angle_from_the_leaving_atom": 83}, {"atoms": "Si6–O8", "group": "OH", "length_ang": 1.639, "bond_order": 0.78, "charge": -0.92, "hydrogen_bonds_accepted": 0, "angle_from_the_leaving_atom": 87}, {"atoms": "Si6–F14", "group": "F", "length_ang": 1.693, "bond_order": 0.51, "charge": -0.61, "hydrogen_bonds_accepted": 1, "angle_from_the_leaving_atom": 176}], "other_changing_bonds": [{"atoms": "O9–H27", "length_ang": 1.069, "bond_order": 0.57}, {"atoms": "F15–H27", "length_ang": 1.325, "bond_order": 0.25}], "other_imaginary_modes_counted_as_real_per_cm": ["54i"]}, "the products' complex"], "barrier_at_25_C_kJ_per_mol": {"ωB97M-V": 42.6, "PBE0-D3(BJ)": 49.9, "r²SCAN-D4": 43.1, "LC-ωPBE-D3(BJ)": 46.4, "ωB97M-V in C-PCM": 44.7}}, "net_reaction": {"about": "That bond's reaction with the neutral reagent, between separate molecules in the continuum with no explicit water, each at 1 mol/L but for water, which is pure. Against eight measured equilibria, ωB97M-V's net reactions are 28 kJ/mol (109%) too favourable for the four in which HF replaces a borate's OH, and 6 (47%) off on average for the rest. Against the NBS tables (Wagman et al., J. Phys. Chem. Ref. Data 11, Suppl. 2, 1982), ωB97M-V in SMD hydrates a lone HF 14 kJ/mol (43%) too weakly, and a water 4 kJ/mol (16%) too strongly, which by itself makes the side with HF too high.", "smiles": "F + O[Si](O)(O)O[Si](O)(O)O[Si](O)(O)O >> O[Si](O)(O)O + O[Si](O)(O)O[Si](O)(O)F", "free_energy_at_25_C_kJ_per_mol": {"ωB97M-V": -29.6, "PBE0-D3(BJ)": -25.5, "r²SCAN-D4": -30.4, "LC-ωPBE-D3(BJ)": -26.1, "CCSD(T)": -30.9, "ωB97M-V in C-PCM": -24.8}, "energy_without_thermal_terms_by_ωB97M-V_kJ_per_mol": -5.0}, "starts_in_the_search": 10201, "series": ["Si(OH)–OSi(OH)₃, with OH or OSi(OH)₃ on the centre, in which what changes is the number of OSi(OH)₃ groups on the centre", "Si(OSi(OH)₃)(OH)₂–OSi(OH)₃ with each etchant"], "structures_ang": {"the separate cluster": ["O 1.073 -2.016 0.467", "Si 1.214 -0.681 1.416", "O -0.103 -0.438 2.345", "O 2.513 -0.868 2.373", "O 1.410 0.538 0.356", "Si 0.749 1.548 -0.737", "O 1.774 1.749 -1.986", "O 0.421 3.015 -0.118", "O -0.682 0.932 -1.205", "Si -1.710 -0.326 -1.095", "O -0.982 -1.737 -1.448", "O -2.918 -0.219 -2.176", "O -2.220 -0.269 0.472", "H 0.995 -2.886 0.890", "H -0.952 -0.325 1.865", "H 2.686 -0.236 3.087", "H 2.214 0.976 -2.373", "H 1.152 3.593 0.148", "H -0.233 -1.998 -0.869", "H -3.505 0.552 -2.172", "H -2.897 -0.902 0.760"], "the reactants' complex": ["O 0.472 -3.097 0.976", "Si -0.472 -1.791 1.305", "O -1.728 -1.659 0.273", "O -1.042 -1.940 2.823", "O 0.532 -0.524 1.140", "Si 0.762 1.089 1.287", "O 0.384 1.579 2.791", "O 2.312 1.483 1.033", "O -0.192 1.818 0.177", "Si -1.235 1.654 -1.058", "O -2.764 1.911 -0.573", "O -0.796 2.790 -2.150", "O -1.148 0.142 -1.688", "F -1.933 0.473 3.407", "F -3.509 1.124 1.854", "O 2.320 -2.610 -1.055", "O 1.309 -0.532 -2.442", "O 2.887 1.553 -1.577", "H 0.070 -3.978 0.941", "H -1.589 -1.101 -0.531", "H -1.463 -1.114 3.174", "H -0.479 1.237 3.137", "H 2.594 1.534 0.076", "H -3.043 1.599 0.321", "H -1.262 2.831 -2.998", "H -0.251 -0.154 -2.018", "H -2.783 0.825 2.568", "H 1.691 -2.872 -0.345", "H 2.444 -3.408 -1.591", "H 1.395 -0.736 -3.386", "H 1.663 -1.329 -1.959", "H 2.324 0.832 -1.953", "H 2.532 2.371 -1.957"], "saddle 1": ["O -0.019 -3.160 0.382", "Si -0.647 -1.801 1.047", "O 0.497 -0.981 1.893", "O -1.844 -2.224 2.069", "O -1.263 -0.845 -0.110", "Si -1.079 -0.211 -1.609", "O -1.739 -0.905 -2.957", "O -2.320 0.941 -1.373", "O 0.181 0.832 -1.825", "Si 1.766 1.066 -1.560", "O 2.500 1.766 -2.845", "O 2.005 2.025 -0.268", "O 2.466 -0.411 -1.378", "F 0.315 -1.719 -1.856", "F -3.343 -0.019 2.466", "O 0.232 1.713 1.763", "O -2.433 1.747 1.170", "O 3.039 -1.237 1.174", "H 0.230 -2.974 -0.551", "H 1.462 -1.095 1.652", "H -2.460 -1.491 2.304", "H -1.194 -1.625 -3.307", "H -2.431 1.599 -2.073", "H 2.356 2.710 -3.005", "H 1.376 1.948 0.497", "H 1.792 -1.116 -1.585", "H -2.931 0.780 1.870", "H 0.339 0.741 1.927", "H 0.484 2.153 2.589", "H -1.473 1.816 1.413", "H -2.433 1.482 0.205", "H 3.607 -0.599 1.632", "H 2.965 -0.904 0.248"], "intermediate 1": ["O -2.153 -0.999 0.526", "Si -1.830 -1.220 -1.077", "O -2.861 -0.271 -1.907", "O -2.093 -2.762 -1.550", "O -0.292 -0.813 -1.379", "Si 1.152 -0.295 -0.771", "O 2.602 -0.534 -1.548", "O 1.363 -1.910 0.043", "O 1.121 0.498 0.676", "Si 0.273 1.378 1.742", "O 0.902 2.865 1.929", "O -1.284 1.541 1.223", "O 0.328 0.648 3.207", "F 0.957 1.239 -1.650", "F 0.356 -3.856 -0.910", "O 1.673 3.658 -0.550", "O -1.698 2.208 -1.527", "O -0.285 -1.931 2.276", "H -1.597 -1.475 1.193", "H -2.606 0.686 -1.871", "H -1.323 -3.350 -1.400", "H 2.865 0.198 -2.125", "H 2.269 -2.095 0.333", "H 1.228 3.276 1.086", "H -1.762 0.695 1.058", "H 0.133 -0.314 3.158", "H 0.829 -3.010 -0.510", "H 1.501 2.816 -1.023", "H 2.628 3.803 -0.635", "H -0.787 1.955 -1.774", "H -1.661 2.200 -0.548", "H 0.406 -2.043 1.578", "H -0.353 -2.786 2.728"], "saddle 2": ["O 2.466 1.460 -0.609", "Si 1.138 2.400 -0.692", "O 1.536 3.851 -1.351", "O 0.543 2.783 0.781", "O 0.006 1.695 -1.623", "Si -0.793 0.287 -1.943", "O -2.401 0.172 -1.480", "O 0.041 -1.029 -2.544", "O -0.388 -0.361 -0.235", "Si 0.403 -1.726 0.280", "O 1.723 -2.022 -0.635", "O -0.650 -2.966 0.272", "O 1.018 -1.469 1.771", "F -1.229 0.806 -3.509", "F -1.318 0.982 1.453", "O -3.146 -2.195 -0.310", "O -0.729 -0.567 3.589", "O 3.113 0.324 1.727", "H 2.722 1.058 0.266", "H 2.121 3.857 -2.123", "H 3.001 0.954 2.455", "H -3.020 0.474 -2.162", "H 0.053 -1.086 -3.510", "H 1.529 -1.856 -1.578", "H -1.600 -2.752 0.054", "H 0.403 -1.219 2.516", "H -0.890 0.301 0.619", "H -3.570 -2.738 -0.992", "H -2.958 -1.330 -0.750", "H -0.296 -0.087 4.311", "H -1.044 0.127 2.967", "H -0.166 2.205 1.143", "H 2.384 -0.331 1.839"], "intermediate 2": ["O 2.530 1.485 -0.568", "Si 1.190 2.397 -0.691", "O 1.692 3.775 -1.431", "O 0.560 2.778 0.768", "O 0.063 1.687 -1.628", "Si -0.766 0.311 -1.972", "O -2.355 0.205 -1.462", "O 0.044 -1.024 -2.550", "O -0.335 -0.377 -0.233", "Si 0.448 -1.774 0.241", "O 1.782 -2.025 -0.661", "O -0.608 -3.004 0.150", "O 1.030 -1.562 1.750", "F -1.208 0.837 -3.520", "F -1.205 1.000 1.510", "O -3.105 -2.181 -0.316", "O -0.715 -0.627 3.526", "O 3.072 0.307 1.780", "H 2.739 1.060 0.308", "H 1.017 4.406 -1.720", "H 2.901 0.926 2.506", "H -2.994 0.523 -2.118", "H 0.054 -1.102 -3.515", "H 1.605 -1.869 -1.608", "H -1.564 -2.773 -0.026", "H 0.404 -1.305 2.487", "H -0.765 0.230 0.562", "H -3.572 -2.700 -0.988", "H -2.921 -1.310 -0.744", "H -0.281 -0.181 4.270", "H -0.972 0.094 2.898", "H -0.130 2.168 1.138", "H 2.367 -0.377 1.859"], "saddle 3": ["O 1.645 -2.099 2.138", "Si 0.951 -0.862 1.337", "O 0.053 0.008 2.384", "O 2.091 0.068 0.625", "O 0.044 -1.509 0.148", "Si -1.301 -1.636 -0.738", "O -2.692 -1.061 -0.090", "O -1.115 -1.600 -2.369", "O -1.013 0.601 -1.074", "Si 0.040 1.253 -2.176", "O -0.497 0.944 -3.690", "O 1.504 0.549 -1.996", "O 0.074 2.868 -2.036", "F -1.559 -3.267 -0.535", "F 0.393 3.753 0.326", "O 2.423 2.553 1.373", "O -1.275 2.018 1.152", "O 0.233 -4.368 1.554", "H 1.188 -2.971 2.019", "H -0.455 0.780 2.025", "H 2.242 1.012 0.945", "H -3.278 -1.732 0.293", "H -1.102 -2.464 -2.810", "H -0.768 0.017 -3.810", "H 1.793 0.344 -1.073", "H 0.235 3.266 -1.123", "H -1.244 1.140 -0.265", "H 3.233 2.931 0.999", "H 1.669 3.063 0.955", "H -0.674 2.788 0.911", "H -2.117 2.390 1.453", "H -0.321 -4.710 2.273", "H -0.399 -4.068 0.874"], "the products' complex": ["O 1.784 1.861 0.219", "Si 1.088 1.954 -1.254", "O 2.081 2.834 -2.210", "O -0.343 2.717 -1.165", "O 0.890 0.460 -1.870", "Si 0.975 -1.142 -2.031", "O -0.403 -1.850 -1.565", "O 2.303 -1.762 -1.348", "O -4.501 0.727 0.150", "Si -2.968 0.151 0.083", "O -2.789 -1.082 1.132", "O -2.680 -0.311 -1.461", "O -2.020 1.421 0.497", "F 1.096 -1.439 -3.607", "F -0.741 -2.600 0.771", "O 0.822 -1.331 2.375", "O 2.899 -0.477 0.912", "O -0.102 1.268 2.288", "H 2.300 1.047 0.464", "H 1.799 3.042 -3.114", "H -1.043 2.284 -0.611", "H -0.495 -2.211 -0.608", "H 2.630 -1.343 -0.506", "H -2.010 -1.702 1.022", "H -1.879 -0.866 -1.614", "H -1.359 1.318 1.248", "H 0.914 -1.826 3.203", "H 0.171 0.328 2.409", "H 0.229 -1.879 1.782", "H 3.763 -0.544 1.345", "H 2.223 -0.837 1.550", "H 0.584 1.628 1.688", "H -5.215 0.160 -0.176"], "saddle 4": ["O 2.222 -0.395 -1.038", "Si 1.890 0.344 0.394", "O 2.874 1.626 0.601", "O 2.146 -0.728 1.586", "O 0.356 0.872 0.350", "Si -1.196 0.976 0.833", "O -2.276 1.401 -0.361", "O -1.647 0.362 2.284", "O -1.477 -0.907 0.069", "Si -1.191 -1.455 -1.461", "O -1.279 -0.118 -2.410", "O -2.262 -2.618 -1.865", "O 0.239 -2.200 -1.632", "F -1.071 2.550 1.443", "F -1.714 -2.300 1.988", "O 1.472 3.686 1.672", "O 1.253 0.878 -3.190", "O 0.804 -3.033 1.658", "H 2.001 0.131 -1.856", "H 2.447 2.422 1.015", "H 0.813 -3.394 0.758", "H -2.456 2.352 -0.410", "H -1.736 -0.613 2.375", "H -1.728 0.632 -1.957", "H -3.208 -2.413 -1.838", "H 1.047 -1.671 -1.429", "H -1.610 -1.614 0.860", "H 0.559 3.334 1.642", "H 1.651 3.834 2.614", "H 0.323 0.617 -3.008", "H 1.261 1.845 -3.118", "H 1.639 -1.589 1.599", "H -0.148 -2.815 1.831"]}, "run_times": ["search by a learned potential (OrbMol-v2) plus a model of solvation (33 atoms): 766 s on 32 vCPUs (AMD EPYC).", "convergence of saddles, with the descents to their ends, by B3LYP-D4 in C-PCM water, in PySCF, 4 runs (33 atoms): 1,439 to 2,759 s each on 16 vCPUs (AMD EPYC, Intel Xeon).", "relaxation of the lowest candidates by B3LYP-D4 in C-PCM water, in PySCF, 6 runs (33 atoms): 81 to 876 s each on 16 vCPUs (AMD EPYC, Intel Xeon).", "vibrations by B3LYP-D4 in C-PCM water, in PySCF, 9 runs (33 atoms): 1,483 to 1,906 s each on 32 vCPUs (AMD EPYC, Intel Xeon).", "def2-TZVPD single points in PySCF, in four functionals in SMD water, and in ωB97M-V also in C-PCM and a vacuum, 9 runs (33 atoms): 1,355 to 1,915 s each on 8 vCPUs (AMD EPYC, Intel Xeon).", "search by a learned potential (OrbMol-v2) plus a model of solvation, 4 runs (12 to 21 atoms): 110 to 370 s each on 16 vCPUs (AMD EPYC, Intel Xeon).", "relaxation of the lowest candidates by B3LYP-D4 in C-PCM water, in PySCF, 2 runs (14 to 21 atoms): 283 to 318 s each on 8 vCPUs (AMD EPYC, Intel Xeon).", "vibrations by B3LYP-D4 in C-PCM water, in PySCF, 2 runs (14 to 21 atoms): 184 to 571 s each on 16 vCPUs (AMD EPYC).", "relaxation of the lowest candidates by B3LYP-D4 in C-PCM water, in PySCF, 6 runs (2 to 12 atoms): 12 to 130 s each on 4 vCPUs (AMD EPYC, Intel Xeon).", "vibrations by B3LYP-D4 in C-PCM water, in PySCF, 5 runs (2 to 12 atoms): 7 to 189 s each on 4 vCPUs (AMD EPYC, Intel Xeon).", "def2-TZVPD single points in PySCF, in four functionals in SMD water, and in ωB97M-V also in C-PCM and a vacuum, 6 runs (2 to 21 atoms): 11 to 960 s each on 4 vCPUs (AMD EPYC, Intel Xeon).", "search by a learned potential (OrbMol-v2) plus a model of solvation, 2 runs (2 to 9 atoms): 11 to 208 s each on 4 vCPUs (AMD EPYC)."]}